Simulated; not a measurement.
{"formula": "CuScAs2O7", "space_group": "C2", "property": "electric field gradients and quadrupole couplings", "method": {"name": "r²SCAN", "program": "dft", "known_error": "In our tests on 74 crystals, 83 quadrupole couplings of various elements lay typically 10% from the measured ones, and within 25% four times in five, though small ones can be far off."}, "notes": ["The gradients are for atoms at rest. Vzz is the tensor's principal value of largest size. A coupling is the size of eQVzz/h, for the isotope's tabulated quadrupole moment Q (Stone, IAEA, INDC(NDS)-0833, 2021). A site's number counts its element's sites in the structure's order.", "The remaining notes are on the crystal's structure and ground state.", "r²SCAN binds monovalent Cu in oxides too weakly against divalent Cu and the metal, by about 0.1 eV for each Cu atom in our test against measurement. So it makes Cu₂O unstable against CuO and Cu, though the real one is stable.", "r²SCAN puts Cu's and Ag's filled d levels too high, so such a compound's gap is typically 0.8 to 1.5 eV too narrow, and can close."], "structure": {"cell": {"a": 6.86, "b": 8.476, "c": 4.922, "beta": 103.93}, "sites": [["Cu", "2a", 0, 0, 0], ["Sc", "2a", 0, 0.6251, 0], ["As", "4c", 0.2104, 0.2865, 0.4104], ["O", "2b", 0, 0.2044, 0.5], ["O", "4c", 0.1155, 0.8075, 0.2853], ["O", "4c", 0.1559, 0.4624, 0.2656], ["O", "4c", 0.246, 0.1485, 0.1795]], "relaxed_in": "r²SCAN", "starting_structure": "a calculated one from the Open Quantum Materials Database"}, "values": {"sites": {"Cu": {"Vzz_1e21_V_per_m2": 6.9, "asymmetry": 0.22, "Vzz_axis": "at 79° to its shortest bond (to O)", "isotope": "63Cu", "quadrupole_coupling_size_MHz": 36.7, "highest_NQR_line_MHz": 18.5}, "Sc": {"Vzz_1e21_V_per_m2": 2.04, "asymmetry": 0.02, "isotope": "45Sc", "quadrupole_coupling_size_MHz": 10.8, "highest_NQR_line_MHz": 2.32}, "As": {"Vzz_1e21_V_per_m2": 11.4, "asymmetry": 0.02, "isotope": "75As", "quadrupole_coupling_size_MHz": 85.6, "highest_NQR_line_MHz": 42.8}, "O1": {"Vzz_1e21_V_per_m2": 14.9, "asymmetry": 0.55, "isotope": "17O", "quadrupole_coupling_size_MHz": 9.25, "highest_NQR_line_MHz": 2.63}, "O2": {"Vzz_1e21_V_per_m2": 14.5, "asymmetry": 0.17, "isotope": "17O", "quadrupole_coupling_size_MHz": 8.98, "highest_NQR_line_MHz": 2.68}, "O3": {"Vzz_1e21_V_per_m2": 13.1, "asymmetry": 0.17, "isotope": "17O", "quadrupole_coupling_size_MHz": 8.13, "highest_NQR_line_MHz": 2.43}, "O4": {"Vzz_1e21_V_per_m2": 13.9, "asymmetry": 0.36, "isotope": "17O", "quadrupole_coupling_size_MHz": 8.6, "highest_NQR_line_MHz": 2.52}}}, "ground_state": {"method": "r²SCAN", "program": "dft", "energy_above_hull_meV_per_atom": 60, "magnetic_order": "none"}, "notes_on_the_results": {"notes": ["By Löwdin's projections, Cu's d orbitals hold 9.85 electrons, and dxy + dx²−y² − (dxz + dyz)/2 − dz² is −0.02, with z along the axis of Vzz. These counts move charge from anions to cations, so they compare only between sites with like neighbours, and to about 0.03 electron. A positive imbalance makes Vzz more positive, but uneven p orbitals, which aren't counted, often outweigh it."]}, "run_times": {"this_property": ["r²SCAN single point with electric field gradients (11 atoms, 288 k-points): 30 s on 4 vCPUs (AMD EPYC).", "r²SCAN single point (11 atoms, 288 k-points): 31 s on 4 vCPUs (AMD EPYC).", "Together these used 4.1 vCPU-minutes."]}}